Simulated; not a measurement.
{"formula": "K6Co2O5", "space_group": "P4_2/mnm", "property": "magnetic ordering temperature, exchange couplings and magnons", "method": {"name": "r²SCAN linear response, with a classical Monte Carlo", "program": "The DFT code and UppASD 6.0.2", "known_error": "On insulators it came within a fifth of the measured ordering temperature for 10 of 16 in our first test, but within a quarter for only 3 of 11 in a second, where it gave 0.5 to 5 times the measured one."}, "notes": ["The spins are turned slightly, with all the electrons free to relax, and the energy is mapped on E = −Σ J e·e over pairs of unit vectors, so a positive J favours parallel spins.", "The response is on a k-mesh of 75 points, with 272 empty bands and a smearing of 0.05 eV.", "The response leaves out the U with which the crystal was relaxed.", "The Curie–Weiss temperature is much rougher than an ordering temperature, and can have the wrong sign where couplings compete.", "A coupling's neighbours are the number of such pairs that an atom of its first site has, on average.", "With the same couplings, quantum spins S would have mean-field and Curie–Weiss temperatures (S + 1)/S times as large as these classical ones.", "An element's sites are numbered as they come in the structure.", "The remaining notes are on the crystal's structure and ground state.", "In our tests on oxides, the gap in r²SCAN with a U missed measured ones by 0.5 eV on average, and was about as often too wide as too narrow.", "r²SCAN+U can choose the wrong magnetic order, or give one to a crystal that really has none."], "caution": "Some of these results are doubtful; see the notes after them.", "values": {"neel_temperature_K": 24, "mean_field_temperature_K": 329, "curie_weiss_temperature_K": -336, "model_keeps_the_order": true, "magnon_bandwidth_meV": 31, "fastest_magnon_speed_km_per_s": 12, "mean_spins_with_what_they_induce_μB": {"Co": 2.89}, "chief_couplings": [{"pair": "Co–Co", "distance_Å": 3.84, "neighbours": 1, "spins": "opposed", "J_meV": -77.8}, {"pair": "Co–Co", "distance_Å": 4.69, "neighbours": 2, "spins": "opposed", "J_meV": -3.7}, {"pair": "Co–Co", "distance_Å": 5.41, "neighbours": 1, "spins": "opposed", "J_meV": -0.6}]}, "structure": {"cell": {"a": 6.545, "c": 11.919}, "sites": [["K", "4d", 0, 0.5, 0.25], ["K", "4e", 0, 0, 0.2182], ["K", "4f", 0.3204, 0.3204, 0], ["Co", "4g", 0.2076, 0.7924, 0], ["O", "2a", 0, 0, 0], ["O", "8j", 0.2094, 0.2094, 0.3617]], "relaxed_in": "r²SCAN+U (U = 2.3 eV on Co)", "starting_structure": "a measured one from the Crystallography Open Database"}, "ground_state": {"method": "r²SCAN+U", "program": "dft", "energy_above_hull_meV_per_atom": 0, "magnetic_order": "antiferromagnetic"}, "notes_on_the_results": {"notes": ["In this calculation it is an insulator. The moment on O2 (0.19 μB) counts as induced, and not as a spin.", "All of one atom's couplings add up to: Co +85.0 meV. In such a sum each counts as positive where it favours this order. The model fades them out between 7 and 14 Å, and each sum is of the faded ones, though the chief couplings are given whole. In the model, parallel spins lie 86 meV per spin above this order, with the structure held.", "In the model this order is stable against every small turn, so no spiral, canting or other order lies lower.", "In one direction its order has next to no stiffness, since its layers or chains are hardly coupled or since couplings cancel, and a lone layer or chain of such spins never quite orders. So the Monte Carlo's figure is only an estimate: the temperature at which the order spreads across the finite sample that was simulated, or across one of its layers. Whether and where the real crystal orders would depend on its anisotropy and on quantum fluctuations, which are left out.", "The magnons are from linear spin-wave theory without anisotropy. The long waves' speed in the slowest direction couldn't be settled."]}, "run_times": {"this_property": ["r²SCAN single point (26 atoms, 36 k-points, spin-polarised, light settings): 29 s on 16 vCPUs (AMD EPYC).", "r²SCAN single point with exchange couplings (26 atoms, 75 k-points, spin-polarised): 9.8 min on 16 vCPUs (AMD EPYC).", "UppASD, classical Heisenberg Monte Carlo temperature scan with the model's ground state and spin waves (4 spins and 186 couplings per cell, supercells of some thousands of spins): 47 s on 16 vCPUs (AMD EPYC).", "Together these used 3.0 vCPU-hours."]}}